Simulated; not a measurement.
{"formula": "Pd2HfSb", "space_group": "P6_3/mmc", "property": "electric field gradients and quadrupole couplings", "method": {"name": "r²SCAN", "program": "dft", "known_error": "In our tests on 74 crystals, 83 quadrupole couplings of various elements lay typically 10% from the measured ones, and within 25% four times in five, though small ones can be far off."}, "notes": ["Spin–orbit coupling is left out, which can move the gradients at and beside Hf and Sb. In our tests it moved some heavy elements' by next to nothing, and Bi's in Bi₂Se₃ by over half."], "caution": "Some of these results are doubtful; see the notes after them.", "structure": {"cell": {"a": 4.431, "c": 8.695}, "sites": [["Pd", "4f", "1/3", "2/3", 0.5951], ["Hf", "2c", "1/3", "2/3", 0.25], ["Sb", "2a", 0, 0, 0]], "relaxed_in": "r²SCAN", "starting_structure": "a guess, made by putting other elements into another crystal's structure, and relaxing or resizing it with learned potentials"}, "values": {"sites": null}, "ground_state": {"method": "r²SCAN", "program": "dft", "energy_above_hull_meV_per_atom": 131, "magnetic_order": "none"}, "notes_on_the_results": {"notes": ["The gradients are for atoms at rest. Vzz is the tensor's principal value of largest size, in 10²¹ V/m², and η its asymmetry. C_Q is the size of eQVzz/h, for ¹²¹Sb, which has spin 5/2 and Q = −543 mb (Stone, IAEA, INDC(NDS)-0833, 2021). None is given as a value, since a gradient at Sb didn't settle.", "The gradient at Sb didn't settle, since its Vzz of about −0.12 changes by 0.08 on a coarser mesh of k-points.", "Vzz at other sites: Pd −5.21, Hf −3.95.", "At another element's site that isn't called unsure, a coarser mesh of k-points may change the gradient by up to a quarter, or by 0.04 × 10²¹ V/m² where it is small."]}, "run_times": {"this_property": ["r²SCAN single point with electric field gradients (8 atoms, 3,610 k-points): 19 s on 16 vCPUs (Intel Xeon).", "r²SCAN single point with electric field gradients (8 atoms, 1,568 k-points): 52 s on 4 vCPUs (Intel Xeon).", "Together these used 8.5 vCPU-minutes."]}}